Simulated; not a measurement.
{"film": "amorphous In–Ga–Zn oxide (In:Ga:Zn = 4:2:3)", "defect": "an oxygen vacancy", "method": "Plane-wave PAW DFT in VASP 6.6.1, with the potentials In_d, Ga_d_GW, Zn, O and H, at 450 eV, in a periodic amorphous cell of about 72 metal atoms, made self-consistent at the one k-point (¼, ¼, ¼). Each run begins with a rough one in PBEsol, which in a charged cell gives a BRMIX warning, as it starts from neutral atoms. Every run is a single point at a structure that r²SCAN relaxed in our DFT code, in a cell that a learned potential had quenched. A defect's structure is a minimum from a search about one site. It needn't be the lowest there, nor its charge the stable one. The cell has one defect for about 100 O, and a uniform background cancels any charge. Its O are matched to the perfect film's by the least movement, which also names any vacant site, and a distance from the defect is from the nearest of that site and its H. The O K edge is the absorption of X-rays by one O's 1s electron, in the dipole approximation, as the mean of three polarisations. The cell is made self-consistent, without spin, with a whole 1s electron or half of one taken from that O and from the cell, in the meta-GGA r²SCAN or LAK. With that density held, the empty levels are found at four special k-points. A line's energy is its level, plus the cost in total energy of the whole hole in the same functional, plus one constant for each method, which puts crystalline ZnO's highest peak at 537.6 eV, the median of seven published spectra, which span 1.1 eV. Lines are Gaussians, 1 eV wide at half height, and there are no vibrations or excitations of a second electron. Everything is for 528 to 548 eV. The edge is where the cross-section first reaches 0.25 Mb, the mean energy is weighted by it, and a peak is a maximum that stands out by 3% of the highest. An initial-state shift is the depth of r²SCAN's 1s level with no hole, less the mean in the perfect cell. For that, the levels of the half of the atoms that lie furthest from the defect are aligned with the perfect cell's. The O is the hydroxyl's, or at a vacancy the one within 4 Å whose level the vacancy changes most, up or down. It's compared with the O at the same site of the perfect film. A film's spectrum would be the mean over all its O. The initial-state shifts aren't corrected for the charged defect's periodic images or background. In, Ga and Zn count as bonded to O within 2.65, 2.35 and 2.5 Å, and to H within 2.45, 2.2 and 2.25, and H to O within 1.3.", "film's_making": "The film is modelled by 6 cubic, periodic and stoichiometric cells of 168 atoms, with no surface and no hydrogen of their own. A learned potential cooled each from a melt, at 10 K/ps from 1,900 to 700 K, at no pressure. 2 more of this film's cells were dropped for beginning to crystallise. r²SCAN relaxed the cells to zero pressure, though a cube keeps a shear stress of about 1 GPa, and aged them: it put a vacancy (neutral, and +2) or a proton at each O, or a hydride beside each metal atom, relaxed, undid that and relaxed again, and kept any form that was over 0.04 eV lower with no O–O or metal–metal bond. A wider search can still find lower ones. A sputtered or ALD film isn't made so, and its structure may differ.", "known_errors": "At three sites in r²SCAN with a whole hole, a 3×3×3 mesh in place of the four k-points changed the cross-section by 1% on average, and moved the edge and peaks by at most 0.1 eV, though a faint peak can come or go. No larger cell was tried, and no second code has repeated a spectrum.", "lab_check": "Six measured peaks of crystalline β-Ga₂O₃, In₂O₃ and Mg(OH)₂ were compared with our nearest ones. On the scale that we had fixed beforehand, from the highest peaks of ZnO and MgO, r²SCAN's with a whole hole were 1.0 eV off on average, or 30% of the peaks' spacing, which misses our bar of 15%. That matched different peaks of MgO, so after seeing the spectra we set the scale here on ZnO alone. On it the miss is 0.5 eV (15%) with a whole hole in either functional, which is no fresh test. Half a hole does as well on the oxides, but gives no separate first peak in the hydroxide. The heights weren't checked, and we found no measured spectrum of a film like these or of a defect.", "series": "O K edges: oxygen vacancies in amorphous In–Ga–Zn oxide (In:Ga:Zn = 4:2:3)", "cell": {"name": "cell 1, site 87", "atoms_with_no_defect": "In32 Ga16 Zn24 O96", "side_Å": 12.83, "film's_density_g/cm³": 6.04}, "charge": "+2", "metals_about_the_vacant_site_in_the_perfect_film": "In3Ga", "atoms_within_4_Å_of_the_defect_or_described_below,_by_their_numbers_in_this_cell,_xyz_in_Å": "the vacant site: 0.00 0.00 0.00; O 72: 0.13 -1.18 1.08; O 74: 0.60 0.57 -1.84; In 28: 1.30 -1.41 -0.72; In 3: 0.40 2.28 -0.54; In 2: -2.73 -0.15 -0.11; O 101: -1.80 1.72 -1.25; Ga 36: 1.28 -0.93 2.45; O 154: -2.26 0.27 1.85; O 80: -0.45 -2.74 -1.00; O 78: -0.71 2.73 1.12; O 130: 2.41 0.36 1.87; In 19: -1.13 -2.81 1.09; Zn 71: -1.06 1.56 2.70; In 24: -1.34 0.62 -3.03; O 151: 3.25 -0.53 -1.02; O 138: 2.61 2.25 -0.65; O 73: 0.32 0.35 3.48; O 142: -2.80 -0.72 -2.18; O 146: 2.27 -2.79 0.68; O 102: -2.89 -2.31 0.02; In 5: 2.74 1.10 -2.47; O 85: 1.70 -2.35 -2.60; In 23: 3.87 0.82 0.54", "O": "atom 74", "is": "the most changed O within 4 Å", "neighbours_(and_how_many_O_each_metal_has)": "In at 2.16 Å (5 O), In at 2.27 Å (5 O), In at 2.29 Å (6 O), In at 2.38 Å (6 O)", "from_the_defect_Å": 2.02, "in_the_perfect_film": "In at 2.12 Å (5 O), In at 2.16 Å (6 O), In at 2.25 Å (6 O), In at 2.37 Å (6 O)", "moved_from_there_Å": 1.27, "initial-state_shift_in_r²SCAN_eV": 0.42, "of_which_the_change_from_the_perfect_film_eV": 0.62, "absorption_in_the_perfect_film": {"cross-section_in_Mb_at_every_0.5_eV_from_528_eV": {"r²SCAN, whole hole": "0.00 0.00 0.00 0.00 0.01 0.03 0.10 0.26 0.55 0.95 1.13 0.91 0.76 0.66 0.56 0.52 0.51 0.55 0.58 0.58 0.62 0.70 0.73 0.72 0.73 0.68 0.56 0.50 0.46 0.40 0.39 0.40 0.37 0.33 0.32 0.33 0.31 0.31 0.29 0.27 0.28", "r²SCAN, half a hole": "0.00 0.00 0.00 0.01 0.03 0.09 0.18 0.33 0.61 0.97 1.06 0.99 0.98 0.83 0.67 0.59 0.61 0.65 0.65 0.64 0.71 0.80 0.84 0.89 0.90 0.81 0.74 0.67 0.57 0.53 0.51 0.47 0.42 0.40 0.41 0.38 0.37 0.35 0.32 0.31 0.32", "LAK, whole hole": "0.00 0.00 0.00 0.00 0.01 0.04 0.12 0.28 0.57 0.96 1.09 0.86 0.75 0.65 0.56 0.51 0.49 0.51 0.54 0.55 0.58 0.66 0.70 0.69 0.70 0.67 0.56 0.49 0.46 0.41 0.39 0.39 0.36 0.33 0.33 0.33 0.31 0.31 0.29 0.27 0.27"}, "peaks_in_eV_(and_Mb)": {"r²SCAN, whole hole": "532.9 (1.14), 538.9 (0.73)", "r²SCAN, half a hole": "532.8 (1.07), 539.8 (0.91)", "LAK, whole hole": "532.9 (1.10), 540.1 (0.70)"}, "edge_eV": {"r²SCAN, whole hole": 531.47, "r²SCAN, half a hole": 531.27, "LAK, whole hole": 531.43}, "mean_energy_eV": {"r²SCAN, whole hole": 538.3, "r²SCAN, half a hole": 538.4, "LAK, whole hole": 538.3}}, "absorption_with_the_defect": {"cross-section_in_Mb_at_every_0.5_eV_from_528_eV": {"r²SCAN, whole hole": "0.00 0.00 0.00 0.00 0.02 0.06 0.16 0.41 0.80 1.04 1.09 1.04 0.92 0.76 0.69 0.63 0.52 0.44 0.51 0.62 0.64 0.63 0.58 0.53 0.49 0.43 0.35 0.32 0.30 0.28 0.28 0.28 0.29 0.29 0.29 0.35 0.40 0.40 0.40 0.41 0.40", "r²SCAN, half a hole": "0.00 0.00 0.00 0.01 0.04 0.12 0.27 0.50 0.80 1.08 1.16 1.16 1.11 1.02 0.89 0.73 0.59 0.61 0.74 0.78 0.79 0.78 0.75 0.70 0.61 0.48 0.42 0.40 0.36 0.34 0.33 0.34 0.33 0.33 0.37 0.42 0.43 0.42 0.43 0.44 0.41", "LAK, whole hole": "0.00 0.00 0.00 0.00 0.02 0.08 0.18 0.46 0.84 1.01 1.03 0.99 0.89 0.74 0.68 0.63 0.50 0.42 0.49 0.59 0.61 0.60 0.55 0.50 0.47 0.43 0.35 0.31 0.30 0.28 0.28 0.28 0.29 0.29 0.30 0.35 0.40 0.40 0.40 0.41 0.40"}, "peaks_in_eV_(and_Mb)": {"r²SCAN, whole hole": "532.9 (1.09), 537.8 (0.65)", "r²SCAN, half a hole": "533.2 (1.16), 538.1 (0.79)", "LAK, whole hole": "532.9 (1.03), 537.8 (0.61)"}, "edge_eV": {"r²SCAN, whole hole": 531.23, "r²SCAN, half a hole": 530.96, "LAK, whole hole": 531.16}, "mean_energy_eV": {"r²SCAN, whole hole": 537.91, "r²SCAN, half a hole": 537.87, "LAK, whole hole": 537.91}}, "change_from_the_perfect_film_eV": {"edge": {"r²SCAN, whole hole": -0.24, "r²SCAN, half a hole": -0.31, "LAK, whole hole": -0.27}, "mean energy": {"r²SCAN, whole hole": -0.38, "r²SCAN, half a hole": -0.53, "LAK, whole hole": -0.38}}, "run_times": ["r²SCAN ground state, with core levels and field gradients, in VASP, 2 runs (167 to 168 atoms): 425 to 719 s each on 16 vCPUs (AMD EPYC, Intel Xeon).", "r²SCAN single point with a core hole, and its absorption at that density, in VASP, 2 runs (167 to 168 atoms): 1,374 to 3,140 s each on 16 vCPUs (AMD EPYC, Intel Xeon).", "r²SCAN single point with half a core hole, and its absorption at that density, in VASP, 2 runs (167 to 168 atoms): 1,992 to 2,060 s each on 16 vCPUs (AMD EPYC).", "LAK single point with a core hole, and its absorption at that density, in VASP, 2 runs (167 to 168 atoms): 2,873 to 3,110 s each on 16 vCPUs (AMD EPYC).", "LAK ground state, with core levels and field gradients, in VASP, 2 runs (167 to 168 atoms): 596 to 1,104 s each on 16 vCPUs (AMD EPYC, Intel Xeon)."]}